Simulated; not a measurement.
{"formula": "V3CS3", "space_group": "P2_1/m", "property": "orbital make-up of the electronic states", "method": {"name": "r²SCAN, with Löwdin's projections of the states", "program": "our DFT code", "known_error": "In our tests on 61 crystals, our DFT code and VASP agreed within 0.05 eV on a centre and 1 point on a share nine times in ten, but another choice of orbitals often changes a share by 10 to 60% of itself, and typically moves a centre by 0.1 eV, or by 0.3 for an early metal's d and 0.7 for a metal's p."}, "notes": ["Our DFT code projects the states on free atoms' orbitals, made orthogonal by Löwdin's method, and our own script averages over energy, so counts and shares are approximate.", "A shell's centre is the mean energy of the middle 80% of its filled states, over all its element's atoms, and its marks are the means around their 10% and 90% points. Its count includes its share of the bonds, so a formally empty shell has one too.", "Energies are from the Fermi level, and states are counted down to −17 eV. A shell may have gaps between its marks, so its centre is a mean and needn't be a level. Weight in a distant band can pull a mark far out, and the centre too.", "Densities of states are of both spins, and are converged to about 5%, except beside narrow peaks and in dips. Those at the Fermi level are averaged over about 0.1 eV, so beside a steep edge they take in its tail.", "The rest of the states lies in shells that aren't named, such as most elements' outer s, or in no orbital, as between the atoms. Most metals' empty p shells aren't projected on, so their neighbours' counts and shares take in part of that weight.", "The remaining notes are on the crystal's structure and ground state.", "r²SCAN can give a metal moments that are too large, or that the real one lacks, and can choose the wrong order."], "structure": {"cell": {"a": 6.709, "b": 3.203, "c": 9.268, "beta": 91.09}, "sites": [["V", "2e", 0.0933, 0.25, 0.3945], ["V", "2e", 0.1249, 0.25, 0.8339], ["V", "2e", 0.6896, 0.25, 0.3744], ["C", "2e", 0.1139, 0.25, 0.6158], ["S", "2e", 0.1229, 0.25, 0.129], ["S", "2e", 0.6257, 0.25, 0.6199], ["S", "2e", 0.627, 0.25, 0.132]], "relaxed_in": "r²SCAN", "starting_structure": "a calculated one from the Alexandria database"}, "values": {"filled_shells": {"V 3d": {"electrons_per_atom": 3.8, "centre_eV": -2.92, "lower_mark_eV": -7.0, "upper_mark_eV": -0.5}, "C 2p": {"electrons_per_atom": 3.4, "centre_eV": -4.44, "lower_mark_eV": -6.1, "upper_mark_eV": -3.0}, "S 3p": {"electrons_per_atom": 4.5, "centre_eV": -3.89, "lower_mark_eV": -6.0, "upper_mark_eV": -1.8}}, "states_at_the_fermi_level_per_eV_per_atom": 0.24, "mean_states_per_eV_per_atom_in_ranges_from_the_fermi_level": {"−1.5 to 0 eV": 0.43, "−0.3 to 0 eV": 0.35, "0 to 0.3 eV": 0.28, "0 to 1.5 eV": 0.84}, "shares_at_the_fermi_level_percent": {"V 3d": 83, "S 3p": 13, "C 2p": 1, "the rest": 3}, "states_at_the_fermi_level_per_eV_per_atom_of_its_element": {"V 3d": 0.47, "C 2p": 0.021, "S 3p": 0.071}}, "ground_state": {"method": "r²SCAN", "program": "our DFT code", "energy_above_hull_meV_per_atom": 188, "magnetic_order": "antiferromagnetic"}, "notes_on_the_results": {"notes": ["Within 1.5 eV of the Fermi level the density of states, per eV and atom and averaged over about 0.1 eV, is highest (1.16) at +1.15 eV. Within 1.5 eV of the Fermi level it is lowest (0.24) at the Fermi level."]}, "run_times": {"this_property": ["Our DFT code, r²SCAN single point with density of states (28 atoms, 132 k-points, 700-point k-mesh for the density of states, spin-polarised): 7.8 min on 16 vCPUs (Intel Xeon)."]}}